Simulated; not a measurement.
{"formula": "TaFe3", "space_group": "Fm-3m", "property": "plasma frequency and Fermi velocity", "method": {"name": "r²SCAN", "program": "The DFT code and BoltzTraP2 26.3.1", "known_error": "In our tests on 28 metals, its plasma frequencies missed the measured ones by 13% in the median and were mostly too high, most of all in the magnets Fe and FeSn, at 1.7 and 2.6 times the measured."}, "notes": ["BoltzTraP2 interpolated the bands from 145 irreducible k-points. The sums over the Fermi surface are at 300 K, without spin–orbit coupling. The plasma frequency is Drude's, unscreened. All electrons are taken to have one mean free path λ, which isn't calculated. Correlations that make electrons heavier are left out.", "These are the figures of the magnetic order that is given, and can change much with that order.", "The remaining notes are on the crystal's structure and ground state.", "r²SCAN puts the magnetic metals Cr, Fe and Co too low in energy beside many of their compounds, so one that has been made can seem unstable, most of all where that element is among its competing phases.", "r²SCAN can give a metal moments that are too large, or that the real one lacks, and can choose the wrong order."], "caution": "The crystal's structure or ground state is in some doubt; see the notes after the results.", "values": {"plasma_frequency_eV": 5.34, "rms_fermi_velocity_1e5_m_per_s": 4.95, "resistivity_times_mean_free_path_1e-16_ohm_m2": 8.95, "spin_polarisation_of_current_percent": 34}, "structure": {"cell": {"a": 5.915}, "sites": [["Ta", "4a", 0, 0, 0], ["Fe", "4b", 0.5, 0.5, 0.5], ["Fe", "8c", 0.25, 0.25, 0.25]], "relaxed_in": "r²SCAN", "starting_structure": "a calculated one from the Open Quantum Materials Database"}, "ground_state": {"method": "r²SCAN", "program": "dft", "energy_above_hull_meV_per_atom": 48, "magnetic_order": "ferrimagnetic"}, "notes_on_the_results": {"notes": ["The mean plasma frequency is 4.37 eV for the majority spin and 3.08 eV for the minority spin, which add in squares. In these sums the two spins have 0.37 and 0.21 states per eV and atom, with root-mean-square velocities of 5.03 and 4.78 × 10⁵ m/s. With one relaxation time, the current's spin polarisation is 34%, in favour of the majority spin.", "The remaining notes are on the crystal's structure and ground state.", "Another structure of this formula, one built by analogy with a form of Ta₃MnFe₈, in space group R3m, lies 47 meV per atom below the crystal."]}, "run_times": {"this_property": ["r²SCAN single point with band energies, 3 runs (4 atoms, 16×16×16 k-mesh, spin-polarised): from 14 s (bands at 56 k-points) to 20 s (bands at 320 k-points) on 4 vCPUs (AMD EPYC), summing to 48 s.", "BoltzTraP2, band interpolation and Boltzmann transport, 2 runs (4 atoms): 11 s (9 bands, 56 irreducible k-points) and 12 s (10 bands, 145 irreducible k-points) on 4 vCPUs (AMD EPYC).", "Together these used 4.7 vCPU-minutes."]}}